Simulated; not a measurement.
{"formula": "C8H16CoO12", "space_group": "P-1", "property": "surface energy and band edges", "of": {"face": "(0 0 1)", "termination": "H, with H at 0.11 Å and O at 0.96 Å beneath it as cut"}, "method": {"name": "r²SCAN+U+rVV10 (U = 2.3 eV on Co) on a slab, with HSE06 for the band edges that are marked so", "program": "dft", "known_error": "Magnets with a gap are untested, and on ten faces of other crystals ionisation energies were on average 0.8 eV too low in r²SCAN and 0.4 eV off in HSE06, and up to 1.7 and 1.1 too low. No slab in those tests had a U."}, "notes": ["The slab was started in the crystal's magnetic order, and no other was tried at the face.", "Layers, chains or molecules can stay where the learned potential left them, with forces under the limit, so the outer atoms' moves are unsure.", "The moments are sizes, for each element's outermost atoms, however deep those lie. Each is within a sphere whose radius is about 0.4 of its atom's shortest bond, so a change in that bond at the face changes the value by that alone.", "The cut breaks only hydrogen bonds, 7.5 H···O (1.68 to 1.73 Å) per nm², for the two new faces together.", "In the slab's middle, the orbitals that have a U started from the crystal's own filling. Near its faces they went on from a thinner slab's, which had started from that too. The free atoms were slightly shaken. The outer ions' other fillings weren't searched, and one may lie lower.", "The slab is bare and stoichiometric. A learned potential (PET-OMat) chose its cut and starting positions, from which r²SCAN+U+rVV10 relaxed it, with its middle held. A reconstruction may have been missed.", "The remaining notes are on the crystal's structure and ground state.", "In our tests on oxides, the gap in r²SCAN with a U missed measured ones by 0.5 eV on average, and was about as often too wide as too narrow.", "r²SCAN+U+rVV10 can choose the wrong magnetic order, or give one to a crystal that really has none."], "caution": "Some of these results are doubtful; see the notes after them.", "structure": {"cell": {"a": 6.619, "b": 8.53, "c": 12.213, "alpha": 87.95, "beta": 85.75, "gamma": 71.15}, "sites": [["Co", "2i", 0.0309, 0.4971, 0.2042], ["H", "2i", 0.1199, 0.7322, 0.8885], ["H", "2i", 0.1235, 0.2019, 0.1446], ["H", "2i", 0.1013, 0.3125, 0.9742], ["H", "2i", 0.1305, 0.2136, 0.8625], ["H", "2i", 0.1702, 0.6954, 0.4907], ["H", "2i", 0.1708, 0.9125, 0.7365], ["H", "2i", 0.2533, 0.6119, 0.6915], ["H", "2i", 0.2737, 0.4446, 0.6356], ["H", "2i", 0.2612, 0.3742, 0.4302], ["H", "2i", 0.4235, 0.8529, 0.8648], ["H", "2i", 0.3345, 0.6055, 0.1228], ["H", "2i", 0.3646, 0.8847, 0.162], ["H", "2i", 0.3685, 0.7966, 0.9835], ["H", "2i", 0.4255, 0.4113, 0.1074], ["H", "2i", 0.4307, 0.2555, 0.8826], ["H", "2i", 0.5002, 0.8398, 0.3355], ["C", "2i", 0.002, 0.0847, 0.5951], ["C", "2i", 0.0086, 0.1756, 0.695], ["C", "2i", 0.0955, 0.8284, 0.4956], ["C", "2i", 0.0976, 0.9114, 0.5907], ["C", "2i", 0.3116, 0.1669, 0.305], ["C", "2i", 0.4092, 0.0822, 0.405], ["C", "2i", 0.4086, 0.1727, 0.4996], ["C", "2i", 0.5013, 0.9104, 0.4073], ["O", "2i", 0.0138, 0.2952, 0.1094], ["O", "2i", 0.0625, 0.6693, 0.308], ["O", "2i", 0.0889, 0.09, 0.7789], ["O", "2i", 0.1575, 0.3095, 0.897], ["O", "2i", 0.2183, 0.3229, 0.3107], ["O", "2i", 0.1948, 0.8255, 0.678], ["O", "2i", 0.2536, 0.4984, 0.7067], ["O", "2i", 0.295, 0.5078, 0.1059], ["O", "2i", 0.3232, 0.0867, 0.2181], ["O", "2i", 0.3234, 0.3399, 0.5027], ["O", "2i", 0.3629, 0.7762, 0.9045], ["O", "2i", 0.4117, 0.7845, 0.1178]], "relaxed_in": "r²SCAN+U+rVV10 (U = 2.3 eV on Co)", "starting_structure": "a measured one from the Crystallography Open Database", "slab": {"atoms": 148, "thickness_A": 24.4, "surface_cell": {"a": 6.62, "b": 8.53, "gamma": 71.2}}}, "values": {"surface_energy_J_per_m2": 0.26, "ionisation_energy_eV": 4.73, "electron_affinity_eV": 2.57, "ionisation_energy_hse06_eV": 5.09, "electron_affinity_hse06_eV": 2.23, "gap_at_face_eV": 2.16, "tensile_surface_stress_averaged_over_directions_N_per_m": 0.0, "outer_atoms_move_out_from_slab_middle_A": {"H": -0.07}, "moment_within_spheres_of_topmost_atoms_μB": {"Co": 2.62}, "their_moment_within_spheres_in_the_crystal_μB": {"Co": 2.63}}, "ground_state": {"method": "r²SCAN+U+rVV10", "program": "dft", "energy_above_hull_meV_per_atom": 83, "magnetic_order": "antiferromagnetic", "kind_of_order_is_decided_in_this_method": false}, "notes_on_the_results": {"notes": ["Those differ slightly, which adds to the error of any difference between the runs, and can by itself fail a check.", "In HSE06 the crystal and the slab may have their open shells in different states, so its band edges are less sure.", "The remaining notes are on the crystal's structure and ground state.", "Its volume ends 7% smaller than in the measured structure from which it began. The calculation leaves out thermal and zero-point expansion.", "The magnetic order is undecided, since the lowest states are too close to rank with confidence."]}, "run_times": {"this_property": ["The learned potential PET-OMat, first guess at the structure, which DFT may not use (74 atoms): 44 s on 4 vCPUs (AMD EPYC).", "The learned potential PET-OMat, screening and relaxations of candidate slabs, 10 runs: from 7 s (at most 96 atoms) to 29 min (at most 200 atoms, 9 faces) on 16 vCPUs, summing to 84 min.", "r²SCAN+U+rVV10 relaxation in a fixed cell, 3 runs (spin-polarised): from 94 s (74 atoms, 6 k-points, cell with vacuum, 8 steps) to 2.0 min (148 atoms, 6 k-points, cell with vacuum, 7 steps) on 16 vCPUs (AMD EPYC), summing to 5.6 min.", "r²SCAN+U+rVV10 single point, 18 runs (spin-polarised): from 19 s (74 atoms, 4 k-points, cell with vacuum) to 15 min (74 atoms, 336 k-points) on 16 vCPUs, summing to 98 min.", "r²SCAN+U+rVV10 single point, 5 runs (222 atoms, spin-polarised, cell with vacuum): from 19 min to 69 min (both of those: 28 k-points) on 32 vCPUs, summing to 3.3 h.", "r²SCAN+U+rVV10 single point with band energies, 2 runs (spin-polarised): 31 s (74 atoms, 18 k-points, bands at 1 k-point) and 4.3 min (148 atoms, 12 k-points, bands at 20 k-points, cell with vacuum) on 16 vCPUs (AMD EPYC).", "HSE06 single point with band energies (74 atoms, 18 k-points, bands at 3 k-points, spin-polarised): 2.7 min on 32 vCPUs (Intel Xeon).", "HSE06 single point (74 atoms, 4 k-points, spin-polarised, cell with vacuum): 1.7 min on 16 vCPUs (AMD EPYC).", "r²SCAN+U+rVV10 single point, with its SCF unconverged, 2 runs (222 atoms, spin-polarised, cell with vacuum): 25 min (6 k-points) and 5.0 h (35 k-points) on 32 vCPUs (Intel Xeon).", "r²SCAN+U+rVV10 single point, out of memory (222 atoms, 35 k-points, spin-polarised, cell with vacuum): 64 s on 32 vCPUs (Intel Xeon).", "r²SCAN+U+rVV10 single point, 3 runs (222 atoms, spin-polarised, cell with vacuum): from 79 min (6 k-points) to 3.0 h (35 k-points) on 32 vCPUs, summing to 6.5 h.", "Together these used 540 vCPU-hours.", "These runs were for 8 cuts of its faces together."]}}